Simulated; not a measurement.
{"formula": "Ca3Pt8Ag", "space_group": "R3m", "property": "optical response and colour of a metal", "method": {"name": "r²SCAN", "program": "dft", "known_error": "In our tests on 21 metals, its reflectance near 633 nm missed the measured one by 4 percentage points in the median, but by 19 to 28 in copper, TiN and AuAl₂, and in an earlier test by 38 in VN."}, "notes": ["The spectrum is that of independent particles, without local fields or spin–orbit coupling. The free electrons' damping isn't calculated, but taken as 0.1 eV. The transitions between bands are smeared by 0.1 eV, and their lifetimes, which would smooth peaks and dips, are left out.", "A reflectance is a flat surface's at normal incidence, and the colour is that of its mirror reflection in daylight. They and ε are means over polarisations. The film is free-standing and has that mean ε, and the sunlight is AM1.5G. The sphere is far smaller than the wavelength, and a value for a range is a mean over photon energy.", "The lowest plasmon is taken as the first energy at which ε₁ rises through zero with an ε₂ under 2, or under 5 if that zero is sharp."], "values": {"unscreened_plasma_energy_of_free_electrons_eV": 4.41, "polarisation_of_plasmon_and_onset": "none, as they are those of the mean ε", "lowest_plasmon_eV": null, "interband_onset_eV": null, "reflectance_percent": {"450 nm": 53, "550 nm": 58, "633 nm": 63, "650 nm": 64}, "permittivity_at_633_nm": {"ε1": -8.8, "ε2": 19}, "interband_ε2": {"0.5 eV": 80, "0.75 eV": 52, "1 eV": 26, "1.25 eV": 37, "1.5 eV": 29, "2 eV": 17, "3 eV": 11, "5 eV": 6.1}, "plasmonic_quality_−ε1/ε2_at_633_nm": 0.47, "colour_CIELAB": {"L*": 81, "a*": 2, "b*": 5, "C*": 5}, "sunlight_absorbed_by_an_opaque_piece_percent": 36, "daylight_through_a_10_nm_film_percent": 27, "width_of_hyperbolic_range_eV": 0.0, "absorption_of_a_small_sphere_in_water_um2_per_um3": {"400 to 700 nm": 19, "700 to 1350 nm": 4.6}, "mean_interband_ε2_from_800_to_2500_nm": 41}, "structure": {"cell": {"a": 5.368, "c": 26.331}, "sites": [["Ca", "3a", 0, 0, 0], ["Ca", "3a", 0, 0, 0.1288], ["Ca", "3a", 0, 0, 0.51], ["Pt", "3a", 0, 0, 0.3165], ["Pt", "3a", 0, 0, 0.8167], ["Pt", "9b", 0.1671, 0.8329, 0.3997], ["Pt", "9b", 0.1667, 0.8333, 0.9003], ["Ag", "3a", 0, 0, 0.6314]], "relaxed_in": "r²SCAN", "starting_structure": "a calculated one from the Alexandria database"}, "ground_state": {"method": "r²SCAN", "program": "dft", "energy_above_hull_meV_per_atom": 0, "magnetic_order": "none"}, "notes_on_the_results": {"notes": ["The mean ε₁ first rises through zero at 6.10 eV, but with an ε₂ of 4.4 that is too damped to count as a plasmon. With such a loss a zero counts only if its width is under a fifth of its energy, and this one's width is more than that energy. The mean ε has no plasmon up to 24 eV.", "Up to 8 eV, the mean ε₂ of the transitions between bands has a local peak of 38 at 1.3 eV. It is already over 1 at 0.3 eV, the lowest energy that is looked at, so no onset is given.", "The absorption of a small sphere of it in water has no strong, clear peak between 0.5 and 5 eV, but rises to 76 μm² per μm³ by 5 eV. The sphere's plasmon needs ε₁ near −3.5 and a small ε₂.", "From 6.01 eV to 6.45 eV, ε₁ is negative for one polarisation and positive for another, and that is the widest of several such stretches. But to count as hyperbolic it has to be larger in size than ε₂ in both, and no such range is 0.05 eV wide. Within that stretch it comes nearest at 6.12 eV, where ε is −0.11 + 4.5i across c and 0.27 + 4.2i along c."]}, "run_times": {"this_property": ["r²SCAN single point with independent-particle optics (12 atoms, 256 k-points, 218 bands, k·p interpolation between the k-points): 2.8 min on 4 vCPUs (AMD EPYC)."]}}